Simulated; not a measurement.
{"formula": "WO3", "space_group": "Pm-3m", "property": "point defect", "of": {"defect": "O vacancy"}, "method": {"name": "r²SCAN supercell at one k-point, searched from several starting structures in PBEsol, corrected for its size, and set against HSE06's band edges", "program": "VASP 6.6.1, with our DFT code for the band edges and the permittivity, and pydefect 0.10.1 for the correction", "known_error": "Seven anion vacancies' levels were 0.6 eV from measured ones on average; formation energies were 0.5 eV off for Schottky and Frenkel pairs, nearly all in halides, and a like calculation of neutral oxygen vacancies was 0.8 eV off."}, "notes": ["The band edges are HSE06's, by our DFT code, 1.7 eV apart. Aligned by the mean electrostatic potential, HSE06's valence-band top lies 0.68 eV below r²SCAN's, and its conduction-band bottom 0.21 eV above r²SCAN's, whose gap is 0.80 eV with the supercell's settings. These values leave out spin–orbit coupling, which narrows the ground state's gap by 0.19 eV. Unless it is said below, a deep level stays put while those edges move, so its depth changes by that edge's shift.", "The remaining notes are on the crystal's structure and ground state.", "With spin–orbit coupling a gap in r²SCAN is usually too narrow, so it needn't be nearer the real one than the gap without."], "caution": "Some of these results are doubtful; see the notes after them.", "values": {"stable_charges": null, "transition_levels": null, "formation_energy_with_fermi_level_at_valence_band_top_eV": null, "formation_energy_with_fermi_level_in_mid_gap_eV": null}, "structure": {"cell": {"a": 3.796}, "sites": [["W", "1a", 0, 0, 0], ["O", "3d", 0.5, 0, 0]], "relaxed_in": "r²SCAN", "starting_structure": "a calculated one from the Materials Project"}, "ground_state": {"method": "r²SCAN", "program": "our DFT code", "energy_above_hull_meV_per_atom": 45, "magnetic_order": "none"}, "notes_on_the_results": {"notes": ["By its imaginary polar vibration the perfect crystal would distort at 0 K, and these numbers are for the undistorted form.", "Charges from +2 to 0 were calculated, in a supercell of 64 atoms whose images lie 10.7 Å apart. There, at one mean-value k-point, away from Γ, VASP relaxed six defect structures with PBEsol, and then, with r²SCAN, the best at each charge that the defect held. A relaxation stops, often at its first step in the second functional, once it is predicted to gain under 4 meV more in the first or 8 meV in the second, and that gain is counted. One that runs out of steps may have up to 50 meV left. The size correction (after Kumagai and Oba) uses a static permittivity taken as over 200. In our DFT code's perturbation theory with r²SCAN a polar vibration is imaginary, at 306i cm⁻¹, so the crystal has no static permittivity of its own, and that vibration is taken as real and very soft.", "In our DFT code's perturbation theory with r²SCAN a polar vibration at Γ is imaginary, at 306i cm⁻¹, so the crystal would distort, unless zero-point motion or heat holds it. The numbers below are for its undistorted form, and may include some of that distortion's gain. Any correction for the cell's size uses a stand-in for its permittivity. So they are printed only as calculated, and, whatever is said below, none counts as a value.", "The defect's levels aren't settled, since the perfect crystal itself gains by the distortion that the defect sets off.", "What follows is what came out all the same, and none of it is settled. Started from the distortion around one of the defect's states, the perfect supercell falls by 1.58 eV in PBEsol, and each state's energy may hold a gain of that kind. As the Fermi level rises through the gap, the defect's charge goes from +2 to +1, then 0. (+2/+1) is shallow: no deeper state of its electron was found, and a hydrogen-like model with a calculated band mass of 0.39 free-electron masses binds it by under 0.01 eV. (+1/0) is shallow: no deeper state of its electron was found, and a hydrogen-like model with a calculated band mass of 0.39 free-electron masses binds it by under 0.01 eV.", "At a charge of +2, its 2 nearest W (at first 1.90 Å away) move about 0.25 Å outwards.", "Formation energy, not settled: −2.27 eV with the Fermi level in mid-gap (−3.95 eV at the valence-band top and −0.59 eV at the conduction-band bottom), with a chemical potential, counted from the element at 0 K, of −0.20 eV for O, in equilibrium with solid W₂₅O₇₃ from the Materials Project. By these energies the crystal can't form from O₂ at 1000 K and 1 bar (−1.10 eV for O), so the growth that needs the least of that gas is taken, whether or not it is the best. Where the energy is below zero, the defect would form until it had moved the Fermi level.", "No run was made at a negative charge, since the search stops where PBEsol shows no level of the defect's own for more electrons, so such a state isn't ruled out.", "The remaining notes are on the crystal's structure and ground state.", "The crystal lies 45 meV per atom above another structure of this formula, a measured one (COD 2106293) in space group P-1.", "At its size, the gap in r²SCAN is typically 20 to 40% too narrow, by our tests, and can be under half the real one."]}, "run_times": {"this_property": ["Our DFT code, HSE06 single point (4 atoms, 256 k-points): 5 s on 16 vCPUs (AMD EPYC).", "Our DFT code, r²SCAN single point with band energies (4 atoms, 500 k-points, bands at 4 k-points): 5 s on 4 vCPUs (AMD EPYC).", "Our DFT code, r²SCAN DFPT Γ-point phonons, permittivity and Born charges with their ground state (4 atoms, 256 k-points, further k-points of its own for the field's response): 15 s on 4 vCPUs (AMD EPYC).", "pydefect, finite-size charge corrections, 5 runs: 2 to 3 s each on 4 vCPUs (AMD EPYC), summing to 11 s.", "Its runs, timed or not, include those on the perfect crystal, and any on an element, but not those behind its hull of competing phases."]}}